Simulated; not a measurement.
{"formula": "TaCuZnGa", "space_group": "Pmmm", "property": "plasma frequency and Fermi velocity", "method": {"name": "r²SCAN", "program": "The DFT code and BoltzTraP2 26.3.1", "known_error": "In our tests on 28 metals, its plasma frequencies missed the measured ones by 13% in the median and were mostly too high, most of all in the magnets Fe and FeSn, at 1.7 and 2.6 times the measured."}, "notes": ["BoltzTraP2 interpolated the bands from 559 irreducible k-points. The sums over the Fermi surface are at 300 K, without spin–orbit coupling. The plasma frequency is Drude's, unscreened. All electrons are taken to have one mean free path λ, which isn't calculated. Correlations that make electrons heavier are left out."], "values": {"plasma_frequency_eV": 4.65, "rms_fermi_velocity_1e5_m_per_s": 6.16, "resistivity_times_mean_free_path_1e-16_ohm_m2": 15.3, "lowest_plasma_frequency_eV": 4.08, "highest_plasma_frequency_eV": 4.99, "resistivity_times_mean_free_path_along_best_axis_1e-16_ohm_m2": 12.8, "resistivity_times_mean_free_path_along_worst_axis_1e-16_ohm_m2": 20.1}, "structure": {"cell": {"a": 3.794, "b": 3.824, "c": 3.968}, "sites": [["Ta", "1a", 0, 0, 0], ["Cu", "1g", 0, 0.5, 0.5], ["Zn", "1d", 0.5, 0, 0.5], ["Ga", "1f", 0.5, 0.5, 0]], "relaxed_in": "r²SCAN", "starting_structure": "a calculated one from the Alexandria database"}, "ground_state": {"method": "r²SCAN", "program": "dft", "energy_above_hull_meV_per_atom": 84, "magnetic_order": "none"}, "notes_on_the_results": {"notes": ["The plasma frequency is 4.99 eV along a, 4.82 along b and 4.08 along c, with a root mean square of 4.65. On their own k-mesh, these sums have 0.31 states per eV and atom at the Fermi level.", "The resistivity times λ is 12.8 × 10⁻¹⁶ Ω m² along a, 14.7 along b and 20.1 along c, with a harmonic mean of 15.3."]}, "run_times": {"this_property": ["r²SCAN single point with band energies, 3 runs (4 atoms, 700 k-points): from 12 s (bands at 221 k-points) to 21 s (bands at 559 k-points) on 4 vCPUs (Intel Xeon), summing to 52 s.", "BoltzTraP2, band interpolation and Boltzmann transport, 2 runs (4 atoms, 4 bands): 8 s (221 irreducible k-points) and 8 s (559 irreducible k-points) on 4 vCPUs (AMD EPYC).", "Together these used 4.5 vCPU-minutes."]}}